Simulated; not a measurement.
{"formula": "Ho2NiAs2", "space_group": "P6_3/mmc", "property": "plasma frequency and Fermi velocity", "method": {"name": "r²SCAN", "program": "Our DFT code and BoltzTraP2 26.3.1", "known_error": "In our tests on 28 metals, its plasma frequencies missed the measured ones by 13% in the median and were mostly too high, most of all in the magnets Fe and FeSn, at 1.7 and 2.6 times the measured."}, "notes": ["BoltzTraP2 interpolated the bands from 1344 irreducible k-points. The sums over the Fermi surface are at 300 K, without spin–orbit coupling. The plasma frequency is Drude's, unscreened. All electrons are taken to have one mean free path λ, which isn't calculated. Correlations that make electrons heavier are left out.", "The remaining notes are on the crystal's structure and ground state.", "Ho is calculated as trivalent, with its 4f electrons held in the core, so their moment and levels are left out. Its PAW file is pslibrary's, regenerated with an added f projector that was set by agreement with VASP."], "structure": {"cell": {"a": 4.06, "c": 14.126}, "sites": [["Ho", "4f", "1/3", "2/3", 0.6175], ["Ni", "2b", 0, 0, 0.25], ["As", "2a", 0, 0, 0], ["As", "2c", "1/3", "2/3", 0.25]], "relaxed_in": "r²SCAN", "starting_structure": "a calculated one from the Materials Project"}, "values": {"plasma_frequency_eV": 2.1, "rms_fermi_velocity_1e5_m_per_s": 3.94, "resistivity_times_mean_free_path_1e-16_ohm_m2": 47.7, "lowest_plasma_frequency_eV": 1.66, "highest_plasma_frequency_eV": 2.28, "resistivity_times_mean_free_path_along_best_axis_1e-16_ohm_m2": 42.0, "resistivity_times_mean_free_path_along_worst_axis_1e-16_ohm_m2": 65.6}, "ground_state": {"method": "r²SCAN", "program": "our DFT code", "energy_above_hull_meV_per_atom": 27, "magnetic_order_without_4f_moments": "none"}, "notes_on_the_results": {"notes": ["The plasma frequency is 2.28 eV in the ab plane and 1.66 along c, with a root mean square of 2.10. On their own k-mesh, these sums have 0.22 states per eV and atom at the Fermi level.", "The resistivity times λ is 42.0 × 10⁻¹⁶ Ω m² in the ab plane and 65.6 along c, with a harmonic mean of 47.7."]}, "run_times": {"this_property": ["Our DFT code, r²SCAN single point with band energies (10 atoms, 300 k-points, bands at 57 k-points): 24 s on 4 vCPUs (AMD EPYC).", "Our DFT code, r²SCAN single point with band energies, 8 runs (10 atoms, 300 k-points): from 8 s (bands at 90 k-points) to 37 s (bands at 1,344 k-points) on 16 vCPUs (AMD EPYC), summing to 2.4 min.", "BoltzTraP2, band interpolation and Boltzmann transport, 5 runs (10 atoms, 6 bands): from 3 s (57 irreducible k-points) to 15 s (1,344 irreducible k-points) on 4 vCPUs (AMD EPYC), summing to 31 s.", "Together these used 42 vCPU-minutes."]}}